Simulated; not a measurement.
{"formula": "BaPtS3", "space_group": "P6_3/mmc", "property": "band gap under pressure", "method": {"name": "r²SCAN, from cells of slightly less and more volume with the shape and atoms relaxed, at 0 K", "program": "dft", "known_error": "In our tests of r²SCAN on nine mostly stiff crystals without moments, the gap's dE/d ln V was on average 1.0 eV from the measured one and its dE/dP 7 meV per GPa, though a soft crystal's error per GPa can be many times that."}, "notes": ["The slopes leave out spin–orbit coupling, which can change them."], "caution": "Some of these results are doubtful; see the notes after them.", "values": {"gap_slope_with_pressure_meV_per_GPa": -46.1, "gap_slope_with_log_volume_eV": 2.2, "least_direct_gap_slope_with_log_volume_eV": 2.6, "hydrostatic_bulk_modulus_GPa": 47.6}, "structure": {"cell": {"a": 6.68, "c": 6.171}, "sites": [["Ba", "2c", "1/3", "2/3", 0.25], ["Pt", "2a", 0, 0, 0], ["S", "6h", 0.8412, 0.6824, 0.25]], "relaxed_in": "r²SCAN", "starting_structure": "a calculated one from the Open Quantum Materials Database"}, "ground_state": {"method": "r²SCAN", "program": "dft", "energy_above_hull_meV_per_atom": 63, "band_gap_eV": 0.93, "band_gap_with_spin_orbit_eV": 0.97, "magnetic_order": "none"}, "notes_on_the_results": {"notes": ["With 2% less and more volume (steps of 0.02 in ln V), and the shape and atoms relaxed, the pressure changes by +0.99 and −0.91 GPa, which is a bulk modulus of 47.6 GPa. Each 1% of volume changes a by 0.35% and c by 0.31%.", "The r²SCAN gap changes by −46 meV when squeezed and by +42 meV when stretched, so dE/d ln V is 2.20 eV and dE/dP is −46.1 meV per GPa.", "The least direct gap changes by −54 meV when squeezed and by +50 meV when stretched, so its dE/d ln V is 2.60 eV and its dE/dP is −54.6 meV per GPa.", "In this method a strain lowers the structure's energy, so it is mechanically unstable, and these results are for it with its symmetry kept.", "The remaining notes are on the crystal's structure and ground state.", "At its size, the gap in r²SCAN is typically 20 to 40% too narrow, by our tests, and can be under half the real one."]}, "run_times": {"this_property": ["r²SCAN relaxation in a fixed cell, 5 runs (10 atoms, 6×6×6 k-mesh): from 5 s (1 step) to 9 s (3 steps) on 16 vCPUs (AMD EPYC), summing to 35 s.", "r²SCAN single point with band energies, 3 runs (10 atoms, 5×5×5 k-mesh, bands at 42 k-points): 13 to 14 s each on 4 vCPUs (AMD EPYC), summing to 41 s.", "Together these used 12 vCPU-minutes."]}}